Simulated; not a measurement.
{"material": "amorphous Nb₀.₇Ta₀.₃O₂.₅ on monolayer WS₂", "family": "amorphous insulators on monolayer channels", "design": {"channel": "WS2", "host": "Nb", "guest": "Ta", "share": 0.3, "nitrogen": 0}, "what": "one periodic stack of amorphous Nb₀.₇Ta₀.₃O₂.₅ and monolayer WS₂, with two interfaces", "formula": "Nb21Ta9W12H8O79S24", "method": "A stack is periodic, with one perfect trigonal prismatic sheet of 12 formula units between the two faces of a film of the insulator. The film was melted and quenched alone by the learned potential PET-MAD, with every mass set to 25 u, and four hydrogens on each face, which extra anions balance (two H₂O in an oxide). Restraints kept it within 21 Å, the anions apart, and each hydrogen on an anion near its face. That potential, with D3's dispersion, laid the sheet on the film and set the stack's height. Then r²SCAN+rVV10 relaxed its atoms for up to about eight steps at Γ, and r²SCAN at one other k-point lined up the sheet and the film's middle by the potentials at their atoms. The insulator's edges are medians over 6 cells of the glass alone, which PET-MAD quenched and r²SCAN relaxed. They are from PBE0 with 1/ε∞ of exact exchange, in one snapshot of PET-MAD's zero-point and 300 K vibrations. The sheet is cut from the 2H crystal, as r²SCAN+rVV10 relaxes that. Its edges are the free sheet's in HSE06, each moved as spin–orbit coupling moves r²SCAN's. The code is our DFT code, but for the crystal, the spin–orbit shifts and the glass's ε∞, which are VASP's.", "check_against_measurements": {"summary": "This method failed its check, against 20 barriers for holes by photoemission on MoS₂ and WS₂ of one or more layers. A change of insulator was 1.31 eV off (root mean square), where 0.5 was allowed and predicting no change gives 1.28. The values were 1.0 eV off, and the worst, one each of TiO₂ and ZnO, 2.5 eV. Three changes of channel on silica were 0.95 eV off, against 0.57. Six conduction edges by internal photoemission were from 0.4 eV too low to 1.4 eV too high. These figures are from before hydrogen was tethered to the anions in the melt. The channel's gap, which the barrier for electrons subtracts, is unchecked, as are the density, the permittivity and the bonds.", "properties": {}}, "caveats": ["The barriers rest on the dipoles of the film's faces, which the potential and the assumed amount of hydrogen set, and the standard errors leave that out. The potential feels no long-range field, and nothing keeps a film unpolarised. So a stack's barriers are for the film's middle, between faces whose own can differ by 2 eV. An insulator that is grown on a sheet may meet it quite differently, and its screening of the sheet's gap isn't included.", "A stack has a gap if r²SCAN gives it over 0.3 eV at its one k-point. The others are averaged in, and the mean is unsound if they are the majority.", "By our own rule, a cell is partly crystallised if its cations' strongest Bragg peak is over half a perfect crystal's. Glassy ones have 0.15 to 0.4 of it, and some lie between.", "The hybrid's gaps of these glasses can miss those of real films by about 2 eV either way. Silica's is 9.9 eV against a measured 8.9 (Afanas'ev and Stesmans, 2000).", "The quick quench leaves defects in some films, such as molecules of water, or silicon with under four anions."], "this_stack": {"electron_barrier_ev": 0.283, "hole_barrier_ev": 2.88, "r2scan_gap_at_one_k_point_ev": 1.671}, "mean_of_all_stacks": {"electron_barrier_ev": 0.046, "hole_barrier_ev": 3.114, "percent_with_a_gap": 100.0}, "partly_crystallised": false, "strongest_bragg_peak_of_the_cations": 0.29, "closest_pair_across_without_hydrogen": {"atoms": "S–O", "angstrom": 2.91}, "hydrogens_on_no_anion": 0, "oxygens_with_two_or_more_hydrogens": 1, "quench_ps": 13.8, "structure_from_learned_potential": {"lattice_angstrom": [[10.97, 0.0, 0.0], [-5.485, 9.5, 0.0], [0.0, 0.0, 27.576]], "sites_fractional": [["W", 0.1591, 0.6528, 0.0648], ["S", 0.8261, 0.3188, 0.0075], ["S", 0.8245, 0.3181, 0.1207], ["W", 0.3252, 0.9847, 0.0635], ["S", 0.9931, 0.6517, 0.0077], ["S", 0.9917, 0.6525, 0.1209], ["W", 0.1591, 0.152, 0.064], ["S", 0.8263, 0.8188, 0.0072], ["S", 0.8251, 0.8183, 0.1201], ["W", 0.3274, 0.4855, 0.0648], ["S", 0.9924, 0.152, 0.0074], ["S", 0.9919, 0.1504, 0.1206], ["W", 0.4919, 0.8182, 0.0641], ["S", 0.159, 0.4843, 0.0098], ["S", 0.159, 0.4849, 0.1212], ["W", 0.4924, 0.3183, 0.0637], ["S", 0.1584, 0.9853, 0.0071], ["S", 0.1593, 0.9859, 0.1203], ["W", 0.6589, 0.6523, 0.0637], ["S", 0.3257, 0.3192, 0.0074], ["S", 0.3271, 0.3184, 0.1203], ["W", 0.8257, 0.9852, 0.0639], ["S", 0.4916, 0.6515, 0.0075], ["S", 0.4937, 0.6527, 0.1209], ["W", 0.6583, 0.1516, 0.0638], ["S", 0.3247, 0.8169, 0.0074], ["S", 0.326, 0.8198, 0.1209], ["W", 0.826, 0.4854, 0.0642], ["S", 0.4924, 0.1518, 0.0069], ["S", 0.491, 0.1513, 0.1199], ["W", 0.9925, 0.8187, 0.064], ["S", 0.6599, 0.4856, 0.0073], ["S", 0.6584, 0.4857, 0.1201], ["W", 0.991, 0.3166, 0.0647], ["S", 0.6589, 0.985, 0.0074], ["S", 0.6595, 0.9859, 0.1205], ["O", 0.7191, 0.3024, 0.6212], ["O", 0.0705, 0.5455, 0.3474], ["O", 0.2672, 0.6231, 0.6412], ["O", 0.5027, 0.9502, 0.7933], ["Nb", 0.2925, 0.3468, 0.4488], ["Nb", 0.7302, 0.8517, 0.6694], ["O", 0.9728, 0.96, 0.3211], ["Nb", 0.9161, 0.7265, 0.7577], ["O", 0.1757, 0.1841, 0.4037], ["O", 0.9895, 0.3036, 0.4143], ["Nb", 0.5118, 0.4166, 0.5998], ["O", 0.8973, 0.3436, 0.5495], ["O", 0.1948, 0.3515, 0.6673], ["O", 0.5617, 0.8256, 0.3532], ["O", 0.4032, 0.2338, 0.5738], ["O", 0.4449, 0.9978, 0.4566], ["Ta", 0.947, 0.6926, 0.4761], ["O", 0.4691, 0.4052, 0.6633], ["Nb", 0.8511, 0.4616, 0.3305], ["O", 0.3097, 0.7927, 0.7147], ["O", 0.3775, 0.228, 0.4653], ["O", 0.0474, 0.7265, 0.7151], ["O", 0.1819, 0.8416, 0.6225], ["Nb", 0.7656, 0.1684, 0.5234], ["O", 0.8459, 0.0873, 0.7901], ["O", 0.7992, 0.4419, 0.8751], ["O", 0.2945, 0.7775, 0.3906], ["O", 0.9826, 0.8685, 0.4996], ["Ta", 0.3686, 0.5312, 0.6601], ["O", 0.7434, 0.7655, 0.4052], ["Nb", 0.8848, 0.4163, 0.7953], ["O", 0.633, 0.2479, 0.5109], ["Ta", 0.679, 0.078, 0.7679], ["Nb", 0.159, 0.7066, 0.6642], ["O", 0.7571, 0.6005, 0.4653], ["O", 0.7516, 0.1254, 0.458], ["O", 0.281, 0.775, 0.3026], ["O", 0.9817, 0.3404, 0.8419], ["O", 0.9895, 0.8486, 0.8094], ["O", 0.1209, 0.1656, 0.7577], ["Nb", 0.4305, 0.7714, 0.7559], ["O", 0.8074, 0.5402, 0.7762], ["O", 0.8769, 0.0756, 0.5404], ["O", 0.4742, 0.5143, 0.4689], ["O", 0.6577, 0.9572, 0.6435], ["O", 0.0652, 0.5891, 0.8142], ["Ta", 0.7824, 0.198, 0.3903], ["Ta", 0.1822, 0.5256, 0.8415], ["Ta", 0.8584, 0.4713, 0.5849], ["O", 0.6629, 0.1376, 0.7058], ["O", 0.6624, 0.445, 0.3156], ["O", 0.8449, 0.4408, 0.2637], ["Nb", 0.4759, 0.8868, 0.4052], ["O", 0.0991, 0.8308, 0.2788], ["O", 0.5378, 0.7936, 0.4496], ["O", 0.1777, 0.2089, 0.2143], ["O", 0.211, 0.0901, 0.6652], ["Ta", 0.898, 0.9229, 0.5517], ["O", 0.8142, 0.7802, 0.7203], ["O", 0.31, 0.988, 0.5413], ["Nb", 0.2592, 0.0405, 0.6004], ["O", 0.7165, 0.7836, 0.5219], ["Nb", 0.1379, 0.7634, 0.3454], ["O", 0.1375, 0.2784, 0.317], ["Nb", 0.0387, 0.2002, 0.8158], ["O", 0.2195, 0.3825, 0.8233], ["O", 0.4786, 0.4188, 0.2397], ["O", 0.3883, 0.5934, 0.725], ["O", 0.2654, 0.4901, 0.2498], ["Nb", 0.6325, 0.6898, 0.4642], ["O", 0.4333, 0.0598, 0.6378], ["O", 0.043, 0.0882, 0.859], ["O", 0.7089, 0.5157, 0.5831], ["O", 0.3517, 0.674, 0.8145], ["O", 0.9845, 0.5555, 0.6352], ["O", 0.9686, 0.9444, 0.2165], ["Nb", 0.1567, 0.0931, 0.3458], ["O", 0.7636, 0.3621, 0.3914], ["Ta", 0.443, 0.1267, 0.4978], ["O", 0.6265, 0.0588, 0.5673], ["O", 0.3043, 0.1887, 0.3031], ["O", 0.9272, 0.6637, 0.3348], ["O", 0.589, 0.0695, 0.3759], ["O", 0.9214, 0.0541, 0.6787], ["O", 0.6251, 0.873, 0.7344], ["Nb", 0.2819, 0.3253, 0.2593], ["Nb", 0.7447, 0.8642, 0.35], ["Nb", 0.616, 0.1093, 0.6374], ["O", 0.8314, 0.8418, 0.6129], ["O", 0.9432, 0.3766, 0.7425], ["Nb", 0.1075, 0.1651, 0.691], ["O", 0.625, 0.293, 0.211], ["O", 0.8076, 0.6433, 0.228], ["O", 0.7401, 0.7722, 0.292], ["O", 0.8885, 0.2955, 0.3306], ["O", 0.7068, 0.2376, 0.8031], ["O", 0.962, 0.6028, 0.5331], ["O", 0.2702, 0.4631, 0.3971], ["Ta", 0.9247, 0.8133, 0.2656], ["Nb", 0.6692, 0.4578, 0.2489], ["Nb", 0.1005, 0.391, 0.3623], ["O", 0.0922, 0.0247, 0.5775], ["O", 0.4152, 0.5091, 0.5885], ["O", 0.1828, 0.3239, 0.4958], ["O", 0.825, 0.052, 0.3669], ["O", 0.1921, 0.9509, 0.3672], ["O", 0.5732, 0.6817, 0.6572], ["O", 0.2069, 0.5725, 0.9067], ["O", 0.0459, 0.7078, 0.4219], ["H", 0.6999, 0.2713, 0.2114], ["H", 0.2656, 0.7939, 0.2697], ["H", 0.1907, 0.4977, 0.2347], ["H", 0.0463, 0.0432, 0.2134], ["H", 0.0097, 0.9291, 0.8306], ["H", 0.7105, 0.3549, 0.8774], ["H", 0.1979, 0.5315, 0.9387], ["H", 0.8541, 0.4405, 0.9021]]}, "structure_after_r2scan": {"lattice_angstrom": [[10.97, 0.0, 0.0], [-5.485, 9.5, 0.0], [0.0, 0.0, 27.576]], "sites_fractional": [["W", 0.1618, 0.654, 0.0696], ["S", 0.8287, 0.3208, 0.0124], ["S", 0.8278, 0.3199, 0.1263], ["W", 0.3284, 0.9867, 0.0688], ["S", 0.9954, 0.6536, 0.0125], ["S", 0.9955, 0.6542, 0.1266], ["W", 0.1623, 0.154, 0.0693], ["S", 0.829, 0.8207, 0.0121], ["S", 0.8281, 0.8202, 0.126], ["W", 0.3299, 0.4869, 0.0694], ["S", 0.9954, 0.1538, 0.0124], ["S", 0.9948, 0.1529, 0.1261], ["W", 0.4951, 0.8202, 0.0693], ["S", 0.162, 0.4863, 0.0135], ["S", 0.1623, 0.4865, 0.1264], ["W", 0.4959, 0.3201, 0.0688], ["S", 0.1614, 0.9871, 0.0123], ["S", 0.1625, 0.9873, 0.1261], ["W", 0.6623, 0.6544, 0.069], ["S", 0.3289, 0.3203, 0.0121], ["S", 0.3309, 0.3205, 0.1257], ["W", 0.8287, 0.9869, 0.0691], ["S", 0.4952, 0.6539, 0.0123], ["S", 0.4958, 0.6539, 0.1263], ["W", 0.6616, 0.1534, 0.0691], ["S", 0.3283, 0.8196, 0.0123], ["S", 0.3286, 0.8208, 0.1263], ["W", 0.8291, 0.4875, 0.0695], ["S", 0.4953, 0.1532, 0.0119], ["S", 0.4944, 0.1526, 0.1256], ["W", 0.9951, 0.8204, 0.0693], ["S", 0.663, 0.4875, 0.0122], ["S", 0.6617, 0.488, 0.1259], ["W", 0.9945, 0.3193, 0.0695], ["S", 0.6617, 0.9866, 0.0123], ["S", 0.662, 0.9871, 0.1262], ["O", 0.6694, 0.2998, 0.6186], ["O", 0.083, 0.5589, 0.3443], ["O", 0.2525, 0.6066, 0.6348], ["O", 0.4926, 0.9303, 0.7882], ["Nb", 0.3029, 0.3396, 0.4488], ["Nb", 0.7196, 0.8594, 0.6645], ["O", 0.9796, 0.9541, 0.3333], ["Nb", 0.8944, 0.7114, 0.7476], ["O", 0.2031, 0.1755, 0.4049], ["O", 0.0108, 0.3278, 0.4109], ["Nb", 0.5272, 0.4047, 0.6032], ["O", 0.8813, 0.2902, 0.567], ["O", 0.2, 0.3464, 0.6626], ["O", 0.5762, 0.844, 0.3563], ["O", 0.4136, 0.2178, 0.5785], ["O", 0.4829, 0.0314, 0.4609], ["Ta", 0.932, 0.6612, 0.4676], ["O", 0.4913, 0.427, 0.6657], ["Nb", 0.8714, 0.4737, 0.3259], ["O", 0.2756, 0.761, 0.7099], ["O", 0.4095, 0.2477, 0.4754], ["O", 0.0147, 0.6976, 0.7032], ["O", 0.157, 0.8175, 0.6144], ["Nb", 0.7666, 0.1441, 0.5259], ["O", 0.8321, 0.0769, 0.7812], ["O", 0.7865, 0.4413, 0.8689], ["O", 0.3153, 0.7919, 0.3897], ["O", 0.9754, 0.8214, 0.5052], ["Ta", 0.3695, 0.5277, 0.6516], ["O", 0.7606, 0.7874, 0.4091], ["Nb", 0.8593, 0.4036, 0.789], ["O", 0.6748, 0.2952, 0.5202], ["Ta", 0.6637, 0.0684, 0.7624], ["Nb", 0.1257, 0.6719, 0.6534], ["O", 0.7437, 0.5882, 0.4574], ["O", 0.781, 0.1707, 0.4604], ["O", 0.2756, 0.763, 0.2932], ["O", 0.9606, 0.326, 0.8337], ["O", 0.9862, 0.8332, 0.7987], ["O", 0.1167, 0.1619, 0.7528], ["Nb", 0.4059, 0.7547, 0.7485], ["O", 0.7842, 0.528, 0.768], ["O", 0.858, 0.037, 0.5345], ["O", 0.468, 0.5244, 0.4668], ["O", 0.6919, 0.9958, 0.6311], ["O", 0.0381, 0.573, 0.8086], ["Ta", 0.8061, 0.2215, 0.3901], ["Ta", 0.1533, 0.5087, 0.8378], ["Ta", 0.8259, 0.4362, 0.5696], ["O", 0.6403, 0.1347, 0.7017], ["O", 0.6838, 0.4772, 0.3181], ["O", 0.8365, 0.4375, 0.2612], ["Nb", 0.4947, 0.9082, 0.4077], ["O", 0.1376, 0.8915, 0.2865], ["O", 0.5594, 0.8193, 0.4532], ["O", 0.1885, 0.2424, 0.2189], ["O", 0.2193, 0.088, 0.6612], ["Ta", 0.8955, 0.8945, 0.552], ["O", 0.7885, 0.7688, 0.7142], ["O", 0.3107, 0.9887, 0.537], ["Nb", 0.2512, 0.0189, 0.5969], ["O", 0.7101, 0.7586, 0.5236], ["Nb", 0.1577, 0.7774, 0.3419], ["O", 0.1333, 0.2513, 0.323], ["Nb", 0.0246, 0.1879, 0.8095], ["O", 0.1999, 0.369, 0.8225], ["O", 0.4835, 0.4592, 0.2479], ["O", 0.3971, 0.594, 0.7171], ["O", 0.2378, 0.4841, 0.2847], ["Nb", 0.6324, 0.692, 0.4635], ["O", 0.4128, 0.012, 0.6353], ["O", 0.0209, 0.0695, 0.8514], ["O", 0.7123, 0.5251, 0.5779], ["O", 0.3177, 0.6524, 0.8055], ["O", 0.964, 0.532, 0.6203], ["O", 0.9823, 0.9639, 0.2259], ["Nb", 0.1751, 0.0858, 0.346], ["O", 0.7857, 0.3852, 0.3882], ["Ta", 0.477, 0.1466, 0.5076], ["O", 0.5887, 0.0604, 0.5566], ["O", 0.3225, 0.1976, 0.3022], ["O", 0.9521, 0.6828, 0.3229], ["O", 0.6092, 0.0894, 0.378], ["O", 0.9248, 0.0461, 0.6745], ["O", 0.6088, 0.875, 0.721], ["Nb", 0.2893, 0.3349, 0.2682], ["Nb", 0.7611, 0.8819, 0.3532], ["Nb", 0.6014, 0.1071, 0.6342], ["O", 0.8308, 0.8274, 0.6132], ["O", 0.9158, 0.3638, 0.7355], ["Nb", 0.111, 0.1595, 0.6858], ["O", 0.595, 0.3005, 0.2204], ["O", 0.8244, 0.6597, 0.2318], ["O", 0.7544, 0.7914, 0.2943], ["O", 0.9035, 0.308, 0.3275], ["O", 0.687, 0.2219, 0.8001], ["O", 0.9409, 0.5405, 0.5161], ["O", 0.2834, 0.4519, 0.3928], ["Ta", 0.9387, 0.8236, 0.272], ["Nb", 0.6691, 0.4801, 0.2525], ["Nb", 0.1227, 0.4025, 0.3567], ["O", 0.0892, 0.0181, 0.5743], ["O", 0.417, 0.4822, 0.5858], ["O", 0.1821, 0.3119, 0.4922], ["O", 0.8404, 0.0703, 0.3692], ["O", 0.227, 0.9595, 0.3719], ["O", 0.558, 0.7048, 0.643], ["O", 0.1667, 0.5565, 0.9031], ["O", 0.0396, 0.7064, 0.4137], ["H", 0.6575, 0.2624, 0.222], ["H", 0.3073, 0.8405, 0.2707], ["H", 0.2221, 0.5472, 0.2645], ["H", 0.0551, 0.0618, 0.2198], ["H", 0.9989, 0.9102, 0.8201], ["H", 0.7182, 0.3544, 0.8843], ["H", 0.1748, 0.5221, 0.9347], ["H", 0.8546, 0.4964, 0.8936]]}, "definitions": "The barrier for holes is the channel's valence edge less the insulator's, and that for electrons is the insulator's conduction edge less the channel's. By our own rule, the glass's valence edge passes over one filled level for every 20 anions, which in oxides usually puts it 0.2 to 0.7 eV under the highest, and with nitrogen can put it further. Its conduction edge passes over up to as many empty levels that are spread over fewer than ten atoms.", "run_times": ["r²SCAN and HSE06 on the channel in our DFT code, 2 runs (3 to 12 atoms): 22 to 28 s each on 16 vCPUs (AMD EPYC, Intel Xeon).", "melt, quench and vibrations of the glass with PET-MAD, 6 runs (105 atoms): 2,056 to 2,418 s each on 4 vCPUs (AMD EPYC).", "r²SCAN relaxation of the glass in our DFT code, 6 runs (105 atoms): 276 to 615 s each on 16 vCPUs (AMD EPYC, Intel Xeon).", "levels of the glass in our DFT code, once with HSE06 and twice with dielectric-dependent PBE0, 6 runs (105 atoms): 325 to 649 s each on 16 vCPUs (AMD EPYC, Intel Xeon).", "melt and quench of the film with PET-MAD, 16 runs (117 atoms): 843 to 2,628 s each on 4 vCPUs (AMD EPYC, Intel Xeon).", "relaxation of the sheet on the film with PET-MAD and D3, 16 runs (153 atoms): 377 to 620 s each on 4 vCPUs (AMD EPYC).", "r²SCAN+rVV10 relaxation of the stack in our DFT code, 16 runs (153 atoms): 57 to 118 s each on 16 vCPUs (AMD EPYC)."]}